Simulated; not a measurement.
{"formula": "C10H11N3O3", "space_group": "Cc", "property": "Bader charges", "method": {"name": "r²SCAN+rVV10, with Bader's analysis of the density", "program": "our DFT code", "known_error": "In our tests on over 100 crystals, our DFT code's and VASP's mean charges of an element differed by 0.01 e in the median, and by about 0.3 e at most, in perchlorates, where our DFT code's match a calculation with all the electrons."}, "notes": ["Sites are numbered by element in the order of the structure's list, and are given only where an element's atoms differ by 0.05 e or more.", "A Bader charge is not an oxidation state: in a salt it's usually smaller, and in an alloy it also counts how the atoms share the space.", "Our own script averages the atoms' charges, and gives any maximum of the density on a bond between two like atoms of a non-metal or metalloid to those atoms.", "The remaining notes are on the crystal's structure and ground state.", "In a crystal of molecules, the gap in r²SCAN+rVV10 was typically 35 to 45% narrower than by G₀W₀ in our tests."], "structure": {"cell": {"a": 10.909, "b": 8.168, "c": 10.942, "beta": 101.86}, "sites": [["C", "4a", 0, 0.0213, 0], ["C", "4a", 0.0226, 0.1665, 0.338], ["C", "4a", 0.0689, 0.082, 0.5891], ["C", "4a", 0.0904, 0.275, 0.4257], ["C", "4a", 0.1128, 0.2309, 0.5536], ["C", "4a", 0.1347, 0.4276, 0.3848], ["C", "4a", 0.2732, 0.2178, 0.0302], ["C", "4a", 0.3263, 0.0615, 0.9971], ["C", "4a", 0.4066, 0.0337, 0.5988], ["C", "4a", 0.4763, 0.4796, 0.8737], ["H", "4a", 0.0068, 0.2005, 0.2402], ["H", "4a", 0.0908, 0.0501, 0.6872], ["H", "4a", 0.1258, 0.45, 0.2851], ["H", "4a", 0.1964, 0.4326, 0.6007], ["H", "4a", 0.2229, 0.2923, 0.8444], ["H", "4a", 0.3165, 0.1571, 0.2737], ["H", "4a", 0.3526, 0.13, 0.6331], ["H", "4a", 0.4224, 0.4392, 0.3045], ["H", "4a", 0.445, 0.0461, 0.1767], ["H", "4a", 0.4828, 0.0911, 0.5637], ["H", "4a", 0.464, 0.364, 0.5279], ["O", "4a", 0.1783, 0.329, 0.6434], ["O", "4a", 0.2746, 0.2553, 0.1401], ["O", "4a", 0.3489, 0.1304, 0.363], ["N", "4a", 0.1824, 0.4663, 0.9683], ["N", "4a", 0.2236, 0.3206, 0.9355], ["N", "4a", 0.2975, 0.0177, 0.8819]], "relaxed_in": "r²SCAN+rVV10", "starting_structure": "a measured one from the Crystallography Open Database"}, "values": {"mean_charges_e": {"C": 0.32, "H": 0.21, "O": -1.08, "N": -0.76}, "charges_of_unlike_sites_e": {"C1": -0.03, "C2": -0.03, "C3": -0.02, "C4": 0.01, "C5": 0.54, "C6": 0.65, "C7": 1.49, "C8": 0.67, "C9": -0.03, "C10": -0.02, "H1": 0.05, "H2": 0.09, "H3": 0.1, "H4": 0.64, "H5": 0.5, "H6": 0.65, "H7": 0.07, "H8": 0.07, "H9": 0.05, "H10": 0.06, "H11": 0.06, "O1": -1.22, "O2": -1.24, "O3": -0.78, "N1": -0.83, "N2": -0.86, "N3": -0.61}, "mean_basin_volumes_Å3": {"C": 9.3, "H": 5.0, "O": 16.6, "N": 13.1}}, "ground_state": {"method": "r²SCAN+rVV10", "program": "our DFT code", "energy_above_hull_meV_per_atom": 288, "magnetic_order": "none"}, "run_times": {"this_property": ["Our DFT code, r²SCAN+rVV10 single point with Bader charges (54 atoms, 96 k-points): 32 s on 16 vCPUs (AMD EPYC)."]}}